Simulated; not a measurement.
{"formula": "CuSn2As3", "space_group": "Cc", "property": "surface energy and work function", "of": {"face": "(1 1 -1)", "terminations": ["half a plane of CuSn, with As at 0.28 Å beneath it as cut", "half a plane of CuSn, with 2 As at 1.22 Å beneath it as cut"]}, "method": {"name": "r²SCAN+rVV10 on a slab", "program": "dft", "known_error": "In our r²SCAN tests, work functions were 0.2 eV too low on average and up to 0.7 (37 faces of 16 crystals), and five elements' mean surface energies within 21% of measurement; compounds' are untested."}, "notes": ["The surface stress is rough: in our test on one face of a metal, it went from 0.8 to 1.9 N/m with the mesh and the thickness.", "The cut leaves half of one plane on each side, and a face that ends in a whole plane can have very different values.", "The cut breaks 5.3 Cu–As (2.35 to 2.39 Å) and 5.3 Sn–As (2.60 to 2.66 Å) bonds per nm², for the two new faces together.", "The slab's two sides differ, so its energy and stress are their means, and any pair of numbers is in the order of the terminations.", "The slab is bare and stoichiometric. A learned potential (PET-OMat) chose its cut and starting positions, from which r²SCAN+rVV10 relaxed it, with its middle held. A reconstruction may have been missed, and no other thickness was tried.", "The values leave out spin–orbit coupling."], "caution": "Some of these results are doubtful; see the notes after them.", "values": {"mean_surface_energy_J_per_m2": 0.82, "work_function_eV": [4.84, 4.7], "mean_tensile_surface_stress_averaged_over_directions_N_per_m": 1.8, "outer_atoms_move_out_from_slab_middle_A": [{"Sn": -0.22, "Cu": -0.79}, {"Sn": -0.68, "Cu": -1.02}]}, "structure": {"cell": {"a": 7.182, "b": 12.439, "c": 7.197, "beta": 109.65}, "sites": [["Cu", "4a", 0, 0.0806, 0], ["Sn", "4a", 0.0051, 0.2447, 0.5132], ["Sn", "4a", 0.0246, 0.418, 0.0144], ["As", "4a", 0.353, 0.0829, 0.1248], ["As", "4a", 0.3941, 0.2626, 0.623], ["As", "4a", 0.4086, 0.4317, 0.1547]], "relaxed_in": "r²SCAN+rVV10", "starting_structure": "a calculated one from the Alexandria database", "slab": {"atoms": 48, "thickness_A": 10.6, "surface_cell": {"a": 8.28, "b": 14.36, "gamma": 106.7}}}, "ground_state": {"method": "r²SCAN+rVV10", "program": "dft", "energy_above_hull_meV_per_atom": 0, "magnetic_order": "none"}, "notes_on_the_results": {"notes": ["Relaxing forms new As–As bonds of 2.46 Å.", "It moves Sn atoms by up to 1.5 Å, so the values are of a face that has rearranged, and may no longer end as it was cut.", "Another cut of this face gives 0.74 J/m², as the mean of its two sides.", "The remaining notes are on the crystal's structure and ground state.", "The ground state's bands, in r²SCAN+rVV10, touch or overlap only slightly, and that functional can close a real gap."]}, "run_times": {"this_property": ["The learned potential PET-OMat, first guess at the structure, which DFT may not use (12 atoms): 12 s on 4 vCPUs (AMD EPYC).", "The learned potential PET-OMat, screening and relaxations of candidate slabs, 3 runs (at most 128 atoms): from 65 s (1 face) to 6.7 min (14 faces) on 16 vCPUs (AMD EPYC), summing to 9.3 min.", "r²SCAN+rVV10 relaxation in a fixed cell, 4 runs (cell with vacuum): from 64 s (24 atoms, 36 k-points, 6 steps) to 3.5 min (48 atoms, 15 k-points, 7 steps) on 16 vCPUs (AMD EPYC), summing to 9.9 min.", "r²SCAN+rVV10 single point, 5 runs: from 57 s (12 atoms, 728 k-points) to 2.4 min (48 atoms, 28 k-points, cell with vacuum) on 16 vCPUs (AMD EPYC), summing to 6.8 min.", "r²SCAN+rVV10 single point with band energies (24 atoms, 56 k-points, bands at 20 k-points, cell with vacuum): 93 s on 16 vCPUs (AMD EPYC).", "r²SCAN+rVV10 single point, 2 runs: 29 s (12 atoms, 640 k-points) and 2.1 min (24 atoms, 364 k-points) on 16 vCPUs (AMD EPYC).", "r²SCAN+rVV10 single point (12 atoms, 704 k-points): 5.2 min on 4 vCPUs (Intel Xeon 6975P-C).", "Together these used 8.4 vCPU-hours.", "These runs were for 4 cuts of its faces together."]}}